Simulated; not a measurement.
{"material": "amorphous Ti₀.₆Hf₀.₄O₂ on Ge", "family": "amorphous insulators on silicon, germanium and other cubic channels", "design": {"channel": "Ge", "host": "Ti", "guest": "Hf", "share": 0.4, "nitrogen": 0}, "what": "one cell of amorphous Ti₀.₆Hf₀.₄O₂", "formula": "Hf14Ti21O70", "method": "Quenched from the melt with the learned potential PET-MAD, which also gave the vibrations, and relaxed with its cell in r²SCAN (our DFT code). The gap with vibrations is from one snapshot, so its difference from the gap at rest is noisy. A gap is at Γ. It passes over one filled level for every 20 anions, and up to as many empty ones that are spread over fewer than ten atoms. The optical permittivity is from r²SCAN in VASP.", "check_against_measurements": {"summary": "This method failed its check, against internal photoemission from one group on 12 channels and photoemission from seven groups on silicon. Between channels, a change in the insulator's conduction edge over the channel's valence edge was 0.68 eV off (root mean square), where 0.5 was allowed and predicting no change gives 0.70. A change of insulator was 0.69 eV off for electrons, against 0.64, and 0.87 for holes, against 0.92. Without silica, both were about twice as far off as predicting no change. Against internal photoemission, the conduction edges of insulators other than silica lay 0.5 eV too low on silicon, on average, and 0.5 eV too high on germanium. Barriers for holes were 0.7 eV too high on average, and Al₂O₃'s and HfO₂'s on silicon 0.9 to 2.3 eV too high. Nine of the alloy channels weren't compared, SiGe among them. The channel's gap, which the barrier for electrons subtracts, is unchecked, as are the density, the permittivity and the bonds.", "properties": {}}, "caveats": ["By our own rule, a cell is partly crystallised if its cations' strongest Bragg peak is over half a perfect crystal's. Glassy ones have 0.15 to 0.4 of it, and some lie between.", "The hybrid's gaps of these glasses can miss those of real films by about 2 eV either way. Silica's is 9.9 eV against a measured 8.9 (Afanas'ev and Stesmans, 2000)."], "quench_ps": 13.8, "partly_crystallised": false, "density_g_cm3": 5.623, "optical_permittivity_zz": 4.345, "gap_ev": {"r2scan": 3.481, "hse06": 4.738, "dielectric_dependent_pbe0": 5.312, "dielectric_dependent_pbe0_with_vibrations": 4.877}, "cations": {"Hf": {"anions_around": 6.286, "median_bond_angstrom": 2.104}, "Ti": {"anions_around": 5.333, "median_bond_angstrom": 1.924}}, "largest_force_left_ev_angstrom": 0.037, "structure_from_learned_potential": {"lattice_angstrom": [[11.17, 0.0, 0.0], [0.0, 11.17, 0.0], [0.0, 0.0, 11.17]], "sites_fractional": [["Hf", 0.8575, 0.9815, 0.6904], ["O", 0.178, 0.4228, 0.9524], ["O", 0.928, 0.5011, 0.5339], ["Hf", 0.3754, 0.9609, 0.8128], ["O", 0.4553, 0.6163, 0.3634], ["O", 0.2407, 0.5894, 0.0962], ["O", 0.8625, 0.8587, 0.5134], ["O", 0.2904, 0.1237, 0.7728], ["O", 0.7691, 0.7127, 0.892], ["O", 0.6202, 0.8932, 0.9949], ["O", 0.7216, 0.8343, 0.2509], ["O", 0.7287, 0.4527, 0.7269], ["O", 0.3565, 0.9478, 0.9962], ["O", 0.8942, 0.3754, 0.1668], ["Ti", 0.2081, 0.9277, 0.0997], ["Hf", 0.7196, 0.7525, 0.0847], ["Ti", 0.4811, 0.8988, 0.1004], ["O", 0.7519, 0.6784, 0.4296], ["Hf", 0.7893, 0.2356, 0.1232], ["Ti", 0.8929, 0.6613, 0.5331], ["O", 0.4582, 0.2479, 0.631], ["Hf", 0.4042, 0.5912, 0.7497], ["Ti", 0.001, 0.079, 0.9279], ["O", 0.9083, 0.3227, 0.7062], ["O", 0.5797, 0.6646, 0.6695], ["O", 0.8274, 0.1549, 0.2821], ["O", 0.6607, 0.0166, 0.4247], ["Ti", 0.5219, 0.0872, 0.3495], ["O", 0.4085, 0.3103, 0.9911], ["O", 0.977, 0.505, 0.9063], ["O", 0.8651, 0.0818, 0.541], ["O", 0.967, 0.8444, 0.7376], ["Ti", 0.6685, 0.0312, 0.8974], ["Hf", 0.1352, 0.7448, 0.7233], ["O", 0.6962, 0.1209, 0.0192], ["Ti", 0.7221, 0.8541, 0.4052], ["O", 0.0539, 0.7185, 0.8921], ["O", 0.9424, 0.1268, 0.0817], ["O", 0.4424, 0.5002, 0.1061], ["Ti", 0.2966, 0.4066, 0.0711], ["Hf", 0.3865, 0.6536, 0.1981], ["O", 0.0702, 0.2148, 0.328], ["Hf", 0.5258, 0.3385, 0.5028], ["Ti", 0.7548, 0.2945, 0.8082], ["Ti", 0.7738, 0.1658, 0.4453], ["Ti", 0.7902, 0.3975, 0.5693], ["O", 0.2522, 0.3269, 0.1974], ["Ti", 0.8856, 0.4861, 0.0578], ["O", 0.2359, 0.6362, 0.3217], ["O", 0.4489, 0.7943, 0.7861], ["Ti", 0.1335, 0.5826, 0.9645], ["Ti", 0.016, 0.8637, 0.4407], ["Hf", 0.1635, 0.0641, 0.6511], ["Ti", 0.0061, 0.1005, 0.2414], ["O", 0.5349, 0.7354, 0.1309], ["O", 0.7577, 0.5786, 0.0911], ["O", 0.452, 0.971, 0.6427], ["O", 0.8598, 0.9734, 0.8882], ["O", 0.1166, 0.8032, 0.1519], ["O", 0.5663, 0.5559, 0.8812], ["O", 0.6926, 0.2602, 0.5734], ["O", 0.5164, 0.0182, 0.2021], ["O", 0.8124, 0.6605, 0.6675], ["O", 0.3772, 0.425, 0.7868], ["O", 0.9767, 0.9612, 0.3201], ["O", 0.6872, 0.915, 0.7255], ["O", 0.5139, 0.0799, 0.854], ["O", 0.1281, 0.9478, 0.5186], ["Ti", 0.6944, 0.6072, 0.7813], ["O", 0.6683, 0.4634, 0.4752], ["O", 0.7592, 0.1337, 0.7795], ["O", 0.016, 0.5795, 0.1135], ["O", 0.8337, 0.3305, 0.9456], ["O", 0.8833, 0.3, 0.467], ["O", 0.378, 0.3779, 0.4045], ["O", 0.1649, 0.2076, 0.5428], ["O", 0.1193, 0.4064, 0.7048], ["O", 0.1626, 0.4253, 0.4448], ["O", 0.0488, 0.7161, 0.5665], ["O", 0.2188, 0.8996, 0.7365], ["O", 0.6459, 0.3505, 0.1003], ["O", 0.5939, 0.2305, 0.3638], ["O", 0.3695, 0.1263, 0.3867], ["Hf", 0.5867, 0.6261, 0.4858], ["Ti", 0.9099, 0.805, 0.9022], ["O", 0.1657, 0.0484, 0.1885], ["O", 0.0136, 0.0758, 0.7392], ["O", 0.8838, 0.8166, 0.0599], ["O", 0.5763, 0.8112, 0.4892], ["Hf", 0.3011, 0.5417, 0.4652], ["O", 0.996, 0.7164, 0.3507], ["Ti", 0.5519, 0.852, 0.6584], ["Hf", 0.4248, 0.2529, 0.8016], ["Ti", 0.0286, 0.3648, 0.8301], ["Hf", 0.2443, 0.2565, 0.3652], ["O", 0.1099, 0.97, 0.965], ["O", 0.4583, 0.5081, 0.5717], ["O", 0.5961, 0.3121, 0.8583], ["O", 0.3427, 0.8323, 0.1816], ["Hf", 0.0444, 0.3467, 0.5528], ["O", 0.0671, 0.2244, 0.9009], ["O", 0.2476, 0.6374, 0.8429], ["Ti", 0.5478, 0.4138, 0.9981], ["Ti", 0.0932, 0.6688, 0.2313], ["O", 0.2789, 0.645, 0.6159]]}, "structure_after_r2scan": {"lattice_angstrom": [[11.125, 0.023, -0.123], [0.023, 11.421, -0.261], [-0.123, -0.261, 10.755]], "sites_fractional": [["Hf", 0.8614, 0.9758, 0.682], ["O", 0.18, 0.4319, 0.9634], ["O", 0.9398, 0.4939, 0.5102], ["Hf", 0.3726, 0.9519, 0.8218], ["O", 0.4597, 0.6052, 0.3607], ["O", 0.2275, 0.6735, 0.0894], ["O", 0.8677, 0.8565, 0.4962], ["O", 0.2894, 0.1123, 0.7794], ["O", 0.7763, 0.7231, 0.8722], ["O", 0.6229, 0.8941, 0.9913], ["O", 0.7067, 0.8478, 0.2381], ["O", 0.7348, 0.4561, 0.7468], ["O", 0.3537, 0.9431, 0.0119], ["O", 0.8858, 0.3931, 0.1731], ["Ti", 0.2172, 0.9434, 0.1424], ["Hf", 0.7195, 0.754, 0.0734], ["Ti", 0.4848, 0.8966, 0.1089], ["O", 0.7488, 0.6776, 0.3926], ["Hf", 0.769, 0.267, 0.1142], ["Ti", 0.9066, 0.6506, 0.4966], ["O", 0.4518, 0.2393, 0.6306], ["Hf", 0.4092, 0.5859, 0.7517], ["Ti", 0.0085, 0.0849, 0.9375], ["O", 0.9127, 0.3274, 0.7024], ["O", 0.5721, 0.663, 0.6672], ["O", 0.8077, 0.1785, 0.2799], ["O", 0.6613, 0.0112, 0.4379], ["Ti", 0.5267, 0.0796, 0.3596], ["O", 0.4109, 0.2849, 0.9968], ["O", 0.9824, 0.5075, 0.8942], ["O", 0.8664, 0.0903, 0.5432], ["O", 0.9656, 0.8386, 0.7311], ["Ti", 0.6728, 0.0273, 0.8997], ["Hf", 0.1417, 0.7378, 0.7197], ["O", 0.6952, 0.1261, 0.024], ["Ti", 0.7195, 0.8529, 0.4009], ["O", 0.0608, 0.7246, 0.893], ["O", 0.9369, 0.1508, 0.0837], ["O", 0.4076, 0.5022, 0.091], ["Ti", 0.2974, 0.3761, 0.0679], ["Hf", 0.3875, 0.6607, 0.1952], ["O", 0.0546, 0.2296, 0.3485], ["Hf", 0.5235, 0.336, 0.5123], ["Ti", 0.754, 0.2844, 0.792], ["Ti", 0.7639, 0.1803, 0.4637], ["Ti", 0.7973, 0.4286, 0.5797], ["O", 0.2394, 0.3113, 0.1968], ["Ti", 0.8913, 0.4896, 0.0499], ["O", 0.2344, 0.6172, 0.315], ["O", 0.4464, 0.7904, 0.7937], ["Ti", 0.1372, 0.5911, 0.9621], ["Ti", 0.0152, 0.8751, 0.3911], ["Hf", 0.1647, 0.0539, 0.6469], ["Ti", 0.9627, 0.1315, 0.2514], ["O", 0.5311, 0.7288, 0.1149], ["O", 0.7661, 0.585, 0.0703], ["O", 0.4438, 0.9566, 0.6431], ["O", 0.8673, 0.9747, 0.8937], ["O", 0.1216, 0.8423, 0.2395], ["O", 0.5695, 0.5684, 0.8824], ["O", 0.6954, 0.2761, 0.6032], ["O", 0.5233, 0.0273, 0.199], ["O", 0.784, 0.6162, 0.6156], ["O", 0.403, 0.4237, 0.8205], ["O", 0.9458, 0.9845, 0.3021], ["O", 0.6892, 0.9127, 0.7208], ["O", 0.5149, 0.0732, 0.8544], ["O", 0.115, 0.938, 0.5049], ["Ti", 0.6971, 0.6094, 0.7746], ["O", 0.6657, 0.4539, 0.4721], ["O", 0.7645, 0.1257, 0.7793], ["O", 0.0255, 0.5836, 0.1124], ["O", 0.8311, 0.3347, 0.9452], ["O", 0.8649, 0.308, 0.4669], ["O", 0.3819, 0.359, 0.3977], ["O", 0.1687, 0.1915, 0.5416], ["O", 0.1308, 0.3842, 0.6992], ["O", 0.1708, 0.4109, 0.4476], ["O", 0.0446, 0.6883, 0.573], ["O", 0.2172, 0.8942, 0.7348], ["O", 0.6288, 0.3768, 0.0919], ["O", 0.5993, 0.222, 0.3802], ["O", 0.3779, 0.1144, 0.4028], ["Hf", 0.6044, 0.6215, 0.4784], ["Ti", 0.9183, 0.8125, 0.9019], ["O", 0.2044, 0.0717, 0.23], ["O", 0.0187, 0.0657, 0.7426], ["O", 0.8883, 0.8101, 0.066], ["O", 0.5805, 0.8033, 0.4879], ["Hf", 0.3058, 0.525, 0.4595], ["O", 0.987, 0.706, 0.3456], ["Ti", 0.549, 0.8451, 0.6593], ["Hf", 0.4274, 0.2334, 0.8058], ["Ti", 0.0389, 0.3621, 0.8261], ["Hf", 0.246, 0.2319, 0.3603], ["O", 0.1096, 0.9812, 0.0047], ["O", 0.4543, 0.495, 0.582], ["O", 0.5996, 0.3051, 0.854], ["O", 0.3597, 0.8433, 0.2126], ["Hf", 0.0428, 0.329, 0.5329], ["O", 0.0733, 0.2254, 0.9059], ["O", 0.2474, 0.6264, 0.8363], ["Ti", 0.5311, 0.4263, 0.9713], ["Ti", 0.1055, 0.6783, 0.2283], ["O", 0.2829, 0.6402, 0.6101]]}, "run_times": ["r²SCAN and HSE06 on the channel's crystal in our DFT code (8 atoms): 44 s on 16 vCPUs (Intel Xeon).", "melt, quench and vibrations of the glass with PET-MAD, 6 runs (105 atoms): 894 to 1,101 s each on 4 vCPUs (Intel Xeon).", "r²SCAN relaxation of the glass in our DFT code, 6 runs (105 atoms): 194 to 494 s each on 16 vCPUs (AMD EPYC).", "levels of the glass in our DFT code, once with HSE06 and twice with dielectric-dependent PBE0, 6 runs (105 atoms): 345 to 821 s each on 16 vCPUs (AMD EPYC, Intel Xeon).", "melt and quench of the insulator on the channel with PET-MAD, 10 runs (224 atoms): 819 to 1,244 s each on 16 vCPUs (AMD EPYC, Intel Xeon).", "r²SCAN relaxation of the stack in our DFT code, 10 runs (224 atoms): 231 to 688 s each on 16 vCPUs (AMD EPYC, Intel Xeon)."]}